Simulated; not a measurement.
{"formula": "Cs4Rb2BiSb", "space_group": "P-6m2", "property": "orbital make-up of the electronic states", "method": {"name": "r²SCAN+rVV10, with Löwdin's projections of the states", "program": "our DFT code", "known_error": "In our tests on 61 crystals, our DFT code and VASP agreed within 0.05 eV on a centre and 1 point on a share nine times in ten, but another choice of orbitals often changes a share by 10 to 60% of itself, and typically moves a centre by 0.1 eV, or by 0.3 for an early metal's d and 0.7 for a metal's p."}, "notes": ["Our DFT code projects the states on free atoms' orbitals, made orthogonal by Löwdin's method, and our own script averages over energy, so counts and shares are approximate.", "A shell's centre is the mean energy of the middle 80% of its filled states, over all its element's atoms, and its marks are the means around their 10% and 90% points. Its count includes its share of the bonds, so a formally empty shell has one too.", "Energies are from the valence-band top, and states are counted down to −17 eV. A shell may have gaps between its marks, so its centre is a mean and needn't be a level. Weight in a distant band can pull a mark far out, and the centre too.", "The shares of the highest filled and the lowest empty state are means over any states that are degenerate with them. Those within 0.3 eV can differ, since a flatter band nearby can outweigh that state.", "The empty d shell of Cs isn't projected on, so the other atoms' shares take in part of that weight.", "These states are calculated without spin–orbit coupling, which would split Bi 6p, Cs 5p, Rb 4p and Sb 5p, and could mix or swap the make-up of the band edges.", "The remaining notes are on the crystal's structure and ground state.", "The ground state's two gaps alone don't show whether spin–orbit coupling has inverted the bands.", "Without spin–orbit coupling, the gap in r²SCAN+rVV10 of a compound of Pb, Bi or Po can be far wider than the real one, as it is in PbTe and Bi₂Te₃.", "With spin–orbit coupling a gap in r²SCAN+rVV10 is usually too narrow, unless the bands are inverted, so it needn't be nearer the real one than the gap without."], "caution": "Some of these results are doubtful; see the notes after them.", "values": {"filled_shells": {"Cs 5p": {"electrons_per_atom": 6.0, "centre_eV": -10.0, "lower_mark_eV": -10.4, "upper_mark_eV": -9.6}, "Rb 4p": {"electrons_per_atom": 6.0, "centre_eV": -12.36, "lower_mark_eV": -12.5, "upper_mark_eV": -12.3}, "Bi 6s": {"electrons_per_atom": 1.8, "centre_eV": -8.89, "lower_mark_eV": -9.7, "upper_mark_eV": -8.8}, "Bi 6p": {"electrons_per_atom": 4.7, "centre_eV": -0.39, "lower_mark_eV": -0.8, "upper_mark_eV": -0.1}, "Sb 5s": {"electrons_per_atom": 1.8, "centre_eV": -7.25, "lower_mark_eV": -7.4, "upper_mark_eV": -7.2}, "Sb 5p": {"electrons_per_atom": 4.7, "centre_eV": -0.43, "lower_mark_eV": -0.8, "upper_mark_eV": -0.2}}, "shares_within_0.3_eV_of_the_valence_band_top_percent": {"Bi 6p": 50, "Sb 5p": 39, "the rest": 11}, "shares_within_0.3_eV_of_the_conduction_band_bottom_percent": {"Sb 5s": 7, "Bi 6p": 7, "Bi 6s": 6, "Sb 5p": 6, "the rest": 74}, "shares_of_the_highest_filled_state_percent": {"Bi 6p": 58, "Sb 5p": 36, "the rest": 6}, "shares_of_the_lowest_empty_state_percent": {"Sb 5s": 9, "Bi 6s": 8, "the rest": 84}}, "structure": {"cell": {"a": 6.412, "c": 11.832}, "sites": [["Cs", "2g", 0, 0, 0.336], ["Cs", "2h", "1/3", "2/3", 0.1677], ["Rb", "1e", "2/3", "1/3", 0], ["Rb", "1f", "2/3", "1/3", 0.5], ["Bi", "1a", 0, 0, 0], ["Sb", "1d", "1/3", "2/3", 0.5]], "relaxed_in": "r²SCAN+rVV10", "starting_structure": "a calculated one from the Open Quantum Materials Database"}, "ground_state": {"method": "r²SCAN+rVV10", "program": "our DFT code", "energy_above_hull_meV_per_atom": 16, "magnetic_order": "none"}, "notes_on_the_results": {"notes": ["The highest energy at which Cs 5p holds most of the states is −9.58 eV, and the next band begins 0.60 eV above that. The highest energy at which Rb 4p holds most of the states is −12.23 eV, and the next band begins 1.75 eV above that.", "The rest of the states lies in shells that aren't named, such as most elements' outer s, or in no orbital, as between the atoms. At the conduction-band bottom it is so large that the named shells are a poor description. Most metals' empty p shells aren't projected on, so their neighbours' counts and shares take in part of that weight."]}, "run_times": {"this_property": ["Our DFT code, r²SCAN+rVV10 single point with density of states (8 atoms, 108 k-points, 500-point k-mesh for the density of states): 40 s on 16 vCPUs (Intel Xeon)."]}}